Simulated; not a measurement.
{"film": "amorphous Ga–Zn oxide (Ga:Zn = 1:2)", "defect": "two H in an oxygen vacancy", "series": "Pairs of H in oxygen vacancies in amorphous Ga–Zn oxide (Ga:Zn = 1:2), from site to site", "method": "Plane-wave PAW DFT in our DFT code, at the one k-point (¼, ¼, ¼) and at the film's own fixed lattice. r²SCAN found the structures, with the middle of a smooth cutoff at 330 eV in the searches and then at 540 eV. HSE06, DD-PBE0 and HISS are single points at those structures, at 510 eV. DD-PBE0 has 1/ε∞ = 0.302 of exact exchange, by the film's calculated ε∞, and HISS is a double range-separated hybrid. An even number of electrons was relaxed without spin, and then tested for a lower magnetic state in r²SCAN, but in the hybrids only at saddles with a narrow gap. \"HSE06, relaxed\" is no single point, but has each structure converged again in HSE06. At each charge DFT relaxed starting structures about the site, and for a full shell that stayed there a learned potential proposed more. The lowest form at the site was taken, which needn't be the lowest in the cell. Where hops were searched, it then settled, step by step, into any lower minimum that it reaches with its electrons kept, either over less than 0.2 eV or, if that minimum is no hop away, by a way no higher than its lowest hop. Values are for the settled form unless they say otherwise. At charge 0 only forms with both H on metals were searched, and others may lie lower. At +2, which was searched less widely, the pair is H₂, or one H on metal with a hydroxyl near it. A formation energy has the Fermi level at the conduction edge, counts O from ½O₂ and H from ½H₂ at rest, and has Kumagai and Oba's correction for a charge's images. A level (q/q′) is the Fermi level at which those charges tie. Levels are counted from the same method's conduction edge in the perfect cell, with its atoms at rest, so a negative one is in the gap and a positive one in the band. That edge is at Γ, from a 2×2×2 mesh. Electrons that spread over more than a quarter of the atoms are the band's, and give no value. Atoms' shares and charges, lengths and harmonic wavenumbers are r²SCAN's. A free energy adds the ideal gas and three modes for each atom that comes or goes, and no other change in the film's vibrations or edges. To see whether the glass itself had relaxed, each full shell's form was undone, with any missing O put back in the best of up to 25 holes. A form one hop away wasn't, and may include such a gain. It's the end of one of the lowest few hops, and others may end lower. In, Ga and Zn count as bonded to O within 2.65, 2.35 and 2.5 Å, and to H within 2.45, 2.2 and 2.25. A bond to O is broken or made if it passes that by 0.15 Å on both sides. Coordinates are in Å from the O, the vacant site, the H or the middle of two H.", "film's_making": "The film is modelled by 7 cubic, periodic and stoichiometric cells of 156 atoms, with no surface and no hydrogen of their own. A learned potential cooled each from a melt, at 30 K/ps from 1,900 to 700 K, at no pressure. Most compositions were cooled more slowly, but those like this one then tend to crystallise. 1 more of this film's cells was dropped for beginning to crystallise. r²SCAN relaxed the cells to zero pressure, though a cube keeps a shear stress of about 1 GPa, and aged them: it put a vacancy (neutral, and +2) or a proton at each O, or a hydride beside each metal atom, relaxed, undid that and relaxed again, and kept any form that was over 0.04 eV lower with no O–O or metal–metal bond. A wider search can still find lower ones. A sputtered or ALD film isn't made so, and its structure may differ.", "known_errors": "At 34 sites r²SCAN's search was repeated with twice the effort and another seed. Of their 60 forms, 49 kept their energy within 0.05 eV. Seven came out lower, by up to 0.4 eV (about 30% of r²SCAN's gap), and four higher, by up to 0.75. Forms in five compositions were relaxed again in cells eight times as large, in r²SCAN at the lower cutoff and with no new search. Some bare vacancies then gave their electrons to the band, and fell by 0.4 to 1.5 eV (30% of r²SCAN's gap or more), so the small cell can hold forms that a film wouldn't. They were all three neutral ones whose filled level lay within 0.3 eV of the conduction edge, three of 13 from there to 0.7, and seven of nine at +1 within 0.6, but none of 13 deeper forms. With electrons kept at the defect, 39 levels moved by 0.05 eV (root mean square; 4% of that gap), and 81 formation energies by 0.06, but 20 others, in which more than five atoms move over 0.5 Å, by 0.18 (15%). At the same structures, 16 r²SCAN levels differed in VASP by 0.04 eV, and 40 formation energies by 0.07 (root mean squares; 3 and 5% of the gap). From each method's conduction edge, 29 levels lay on average 0.57 eV higher in r²SCAN than in the RPA with G₀W₀'s edge, and 0.40 higher in HSE06 (19 and 14% of G₀W₀'s gap). DD-PBE0's and HISS's differed from the RPA's by 2 and 5% of it (root mean squares), though their gaps are 17% wider.", "lab_check": "We found no measured thermodynamic level or formation energy of this defect in an amorphous film, so those and their trends with composition are unchecked. HSE06's gap of amorphous InGaZnO₄ is 21% under measured ones, and DD-PBE0's and HISS's are 8 to 9% over.", "cell": {"atoms": "Ga24 Zn48 O84", "side_Å": 12.45, "film's_density_g/cm³": 5.14}, "site": "cell 2, site 131 (Ga2Zn), an O that was chosen at random, apart from its cell's others", "that_O_in_the_perfect_film": {"its_metals_(and_how_many_O_each_has)": "Ga at 1.83 Å (4 O), Ga at 1.85 Å (4 O), Zn at 1.99 Å (5 O)", "Bader_charge_e": -1.33, "electron's_potential_energy_over_the_mean_at_O_eV": -0.39}, "cell's_gap_eV": {"r²SCAN": 1.56, "HSE06": 2.76, "DD-PBE0": 3.97, "HISS": 3.69, "HSE06, relaxed": 2.79}, "calculated_static_permittivity_in_the_correction": 10.6, "charges": [{"charge": "+2", "starting_structures": "31, of which 2 went to another place or bonding", "hydrogen_is": "one H on metal and a hydroxyl", "hydrogen": [{"nearest_O_Å": 2.67, "its_metals": "Ga at 1.69 Å (3 O), Ga at 1.76 Å (3 O)", "other_H_Å": 2.829, "Bader_charge_e": -0.49}, {"nearest_O_Å": 1.02, "next_O_Å": 1.59, "between_those_O_Å": 2.61, "nearest_O's_metals": "Ga at 1.87 Å (3 O), Zn at 2.03 Å (4 O), Zn at 2.15 Å (4 O)", "other_H_Å": 2.829, "Bader_charge_e": 0.64}], "from_the_chosen_site_Å": 1.24, "film's_change": {"furthest_move": "Zn by 0.29 Å"}, "atoms_within_3.5_Å_xyz": "H 0.77 -0.96 0.69; H -0.77 0.96 -0.69; Ga -0.60 -0.31 1.42; O -1.26 0.94 0.20; O -0.06 1.17 -2.10; Zn 1.30 -0.24 -2.16; Ga 2.47 -0.56 0.93; O -1.71 -1.89 -1.05; O 2.73 0.16 -0.74; Zn -0.01 -2.72 -0.87; O -0.02 0.59 2.85; O -1.72 -1.67 1.90; Zn -0.96 3.01 0.69; O 1.02 3.02 1.08; O 2.74 1.09 1.70; O 0.60 -1.94 -2.77; Zn -3.27 1.03 -0.09", "H's_wavenumbers_cm⁻¹": [2664, 1608, 1252, 1048, 952, 663], "formation_energy_eV": {"r²SCAN": 4.28, "HSE06": 4.75, "DD-PBE0": 5.85, "HISS": 5.85, "HSE06, relaxed": 4.77}, "of_which_the_images'_correction_in_r²SCAN_eV": 0.59, "to_add_for_a_free_energy_eV": {"for its H, against 0.05 bar of H₂": {"100 °C": 0.74}, "note": "Those two gases can't be in equilibrium together. In H₂, water sets a far lower potential for O, which wasn't calculated."}}, {"charge": "+1", "starting_structures": "2, of which 1 trapped their charge elsewhere in the film and 1 gave electrons to the conduction band", "no_form": "r²SCAN found none here, and the hybrids weren't tried."}, {"charge": "0", "starting_structures": "39", "hydrogen_is": "two H on metals", "hydrogen": [{"nearest_O_Å": 2.664, "its_metals": "Zn at 1.66 Å (3 O), Zn at 1.68 Å (4 O)", "other_H_Å": 2.422, "Bader_charge_e": -0.44}, {"nearest_O_Å": 2.769, "its_metals": "Ga at 1.64 Å (3 O), Zn at 1.78 Å (3 O)", "other_H_Å": 2.422, "Bader_charge_e": -0.47}], "from_the_chosen_site_Å": 0.88, "film's_change": {"furthest_move": "Zn by 1.95 Å", "move_over_0.5_Å": "13 Zn, 6 Ga and 17 O", "bonds_broken": "4 Ga–O and 12 Zn–O", "bonds_made": "5 Ga–O and 13 Zn–O"}, "H's_wavenumbers_cm⁻¹": [1580, 1566, 1129, 1069, 661, 616], "formation_energy_eV": {"r²SCAN": 3.85, "HSE06": 3.74, "DD-PBE0": 3.68, "HISS": 3.79, "HSE06, relaxed": 3.73}, "to_add_for_a_free_energy_eV": {"note": "Those two gases can't be in equilibrium together. In H₂, water sets a far lower potential for O, which wasn't calculated."}}], "level_(+2/0)_from_the_conduction_edge_eV": {"r²SCAN": -0.22, "HSE06": -0.5, "DD-PBE0": -1.08, "HISS": -1.03, "HSE06, relaxed": -0.52}, "stable_charge_at_the_conduction_edge,_before_any_hop": {"r²SCAN": "0", "HSE06": "0", "DD-PBE0": "0", "HISS": "0", "HSE06, relaxed": "0"}, "those_methods_agree_on_it": true, "formation_energy_of_this_site's_vacancy_with_no_H,_before_any_settling_elsewhere,_by_charge_eV": {"+2": {"r²SCAN": 5.03, "HSE06": 5.44, "DD-PBE0": 6.57, "HISS": 6.62, "HSE06, relaxed": 5.46}, "0": {"r²SCAN": 4.0, "HSE06": 3.85, "DD-PBE0": 3.97, "HISS": 4.29, "HSE06, relaxed": 3.85}}, "energy_of_filling_it_from_H₂,_for_each_H,_with_electrons_at_the_conduction_edge_eV": {"from charge 0 to 0": {"r²SCAN": -0.08, "HSE06": -0.06, "DD-PBE0": -0.14, "HISS": -0.25, "HSE06, relaxed": -0.06}, "from charge +2 to 0": {"r²SCAN": -0.59, "HSE06": -0.85, "DD-PBE0": -1.44, "HISS": -1.42, "HSE06, relaxed": -0.86}}, "notes": ["At charge 0, the film doesn't go back once the defect is undone, but in r²SCAN stays 0.68 eV over where it began."], "note_on_the_runs": "A run of rough relaxations has up to four, with the time of all and the steps of the longest.", "run_times": ["rough r²SCAN relaxations of a search, in our DFT code, 36 runs (156 to 157 atoms): 59 to 2,710 s each on 4 vCPUs (AMD EPYC, Intel Xeon).", "relaxations with a learned potential, and not DFT, 2 runs (157 atoms): 4 to 5 s each on one shared H100.", "r²SCAN relaxation and single point, in our DFT code, 4 runs (156 to 157 atoms): 154 to 407 s each on 8 vCPUs (AMD EPYC, Intel Xeon).", "single points in HSE06, DD-PBE0, HISS, with the search for lower states, in our DFT code, 2 runs (157 atoms): 38 to 48 s each on one H100.", "HSE06 relaxation and single point, in our DFT code, 2 runs (157 atoms): 25 to 27 s each on one H100.", "r²SCAN force constants by finite differences, in our DFT code, 3 runs (156 to 157 atoms): 196 to 1,727 s each on 8 vCPUs (AMD EPYC, Intel Xeon).", "the molecule O₂ in each method, in our DFT code (2 atoms): 43 s on one H200.", "the molecule H₂ in each method, in our DFT code (2 atoms): 42 s on one H200.", "single points in HSE06, DD-PBE0, HISS, with the search for lower states, in our DFT code (156 atoms): 1,598 s on 16 vCPUs (Intel Xeon).", "HSE06 relaxation and single point, in our DFT code (156 atoms): 1,850 s on 16 vCPUs (Intel Xeon).", "single points in r²SCAN, HSE06, DD-PBE0, HISS, with the search for lower states, in our DFT code (156 atoms): 100 s on one H100.", "single points in HSE06, with the search for lower states, in our DFT code (156 atoms): 37 s on one H100."]}